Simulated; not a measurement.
{"formula": "C9H16B10O", "space_group": "P-1", "property": "refractive index and optical absorption", "method": {"name": "r²SCAN+rVV10 by independent particles, moved to HSE06's gap, without excitons, local fields, phonons or spin–orbit coupling", "program": "dft", "known_error": "In our tests on three crystals of molecules or rare-gas atoms the refractive index was 6 to 9% too high, partly because their relaxed cells are denser than the measured ones."}, "notes": ["The onsets rest on HSE06's gap, which is too narrow in such crystals, and leave out excitons, which lower a real edge and so take back much of that error, or reverse it. In our two tests, that gap lay 0.3 and 0.4 eV above the measured edge of absorption.", "Coordinates of k are in the reciprocal axes of the conventional cell.", "The remaining notes are on the crystal's structure and ground state.", "In a crystal of molecules, the gap in r²SCAN+rVV10 was typically 35 to 45% narrower than by G₀W₀ in our tests."], "structure": {"cell": {"a": 6.562, "b": 7.608, "c": 14, "alpha": 82.89, "beta": 89.34, "gamma": 67.32}, "sites": [["C", "2i", 0.0606, 0.3111, 0.0754], ["C", "2i", 0.0507, 0.5645, 0.8599], ["C", "2i", 0.0565, 0.7734, 0.9716], ["C", "2i", 0.0877, 0.6716, 0.6396], ["C", "2i", 0.2202, 0.4597, 0.6653], ["C", "2i", 0.2731, 0.5281, 0.8413], ["C", "2i", 0.2768, 0.7389, 0.9532], ["C", "2i", 0.3539, 0.3832, 0.7743], ["C", "2i", 0.3872, 0.6157, 0.8872], ["H", "2i", 0.0253, 0.1348, 0.9748], ["H", "2i", 0.045, 0.6446, 0.4089], ["H", "2i", 0.0814, 0.289, 0.337], ["H", "2i", 0.0833, 0.7062, 0.5616], ["H", "2i", 0.1115, 0.0057, 0.7542], ["H", "2i", 0.1625, 0.7566, 0.6719], ["H", "2i", 0.2309, 0.2855, 0.0599], ["H", "2i", 0.2296, 0.9194, 0.3915], ["H", "2i", 0.255, 0.8224, 0.1802], ["H", "2i", 0.363, 0.8064, 0.9918], ["H", "2i", 0.3507, 0.1344, 0.9043], ["H", "2i", 0.3532, 0.3933, 0.5041], ["H", "2i", 0.37, 0.9819, 0.5691], ["H", "2i", 0.3825, 0.1561, 0.2358], ["H", "2i", 0.4256, 0.4937, 0.3406], ["H", "2i", 0.4408, 0.4163, 0.1278], ["B", "2i", 0.1198, 0.3407, 0.7577], ["B", "2i", 0.1245, 0.2959, 0.6363], ["B", "2i", 0.2147, 0.1015, 0.7322], ["B", "2i", 0.3607, 0.1617, 0.8194], ["B", "2i", 0.3638, 0.319, 0.5843], ["B", "2i", 0.3659, 0.0887, 0.6248], ["B", "2i", 0.3986, 0.8541, 0.3521], ["B", "2i", 0.4055, 0.8076, 0.2308], ["B", "2i", 0.4889, 0.9915, 0.2619], ["B", "2i", 0.4988, 0.6138, 0.3264], ["O", "2i", 0.0425, 0.535, 0.1878]], "relaxed_in": "r²SCAN+rVV10", "starting_structure": "a measured one from the Crystallography Open Database"}, "values": {"refractive_index_at_long_wavelengths": 1.81, "electronic_permittivity": 3.26, "refractive_index_at_589_nm": 1.84, "refractive_index_at_589_nm_by_polarisation": {"at 50° from c": 1.72, "along a": 1.87, "at 40° from c": 1.93}, "birefringence_at_long_wavelengths": 0.181, "birefringence_at_589_nm": 0.204, "abbe_number": 31, "onset_of_direct_absorption_at_1_per_μm_eV": 4.77, "onset_above_band_gap_eV": 0.01, "onset_of_direct_absorption_at_10_per_μm_eV": 4.77, "direct_absorption_at_589_nm_per_μm": 0, "efficiency_of_an_ideal_solar_cell_0.5_μm_thick_by_direct_absorption_percent": 0.0}, "ground_state": {"method": "r²SCAN+rVV10", "program": "dft", "energy_above_hull_meV_per_atom": 160, "magnetic_order": "none"}, "notes_on_the_results": {"notes": ["Every transition is moved up by 0.75 eV, which makes the least direct gap 4.77 eV, as in HSE06. That is also its band gap, to within 0.02 eV.", "The transition across r²SCAN+rVV10's least direct gap, at the zone-boundary point k = (0, 0, 0.5), is allowed: its Kane energy 2|p|²/m is 1.25 eV, as a mean over polarisations.", "Some polarisation reaches 1 per μm at 4.77 eV, and at 5.14 eV all of them do, a spread of 0.38 eV. The first polarisation lies at 24° from a and the last at 30° from b, 85° apart.", "Up to 12 eV, the mean ε₂, smoothed by 0.1 eV, has peaks of 2.0 at 5.3 eV, 2.9 at 5.7 eV and 4.1 at 8.6 eV."]}, "run_times": {"this_property": ["HSE06 single point with band energies (72 atoms, 12 k-points, bands at 6 k-points): 37 s on 32 vCPUs (Intel Xeon).", "r²SCAN+rVV10 single point with independent-particle optics (72 atoms, 32 k-points, 16-point k-mesh for the optics, 251 bands, k·p interpolation between the k-points): 64 s on 16 vCPUs (AMD EPYC).", "r²SCAN+rVV10 single point with independent-particle optics (72 atoms, 32 k-points, 1 k-point for the optics, 105 empty bands): 29 s on 16 vCPUs (AMD EPYC).", "Together these used 45 vCPU-minutes."]}}